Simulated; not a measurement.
{"material": "amorphous Si₀.₇Be₀.₃O₁.₇ on monolayer MoS₂", "family": "amorphous insulators on monolayer channels", "design": {"channel": "MoS2", "host": "Si", "guest": "Be", "share": 0.3, "nitrogen": 0}, "what": "one periodic stack of amorphous Si₀.₇Be₀.₃O₁.₇ and monolayer MoS₂, with two interfaces", "formula": "Be15Mo12H8O89S24Si35", "method": "A stack is periodic, with one perfect trigonal prismatic sheet of 12 formula units between the two faces of a film of the insulator. The film was melted and quenched alone by the learned potential PET-MAD, with every mass set to 25 u, and four hydrogens on each face, which extra anions balance (two H₂O in an oxide). Restraints kept it within 21 Å, the anions apart, and each hydrogen on an anion near its face. That potential, with D3's dispersion, laid the sheet on the film and set the stack's height. Then r²SCAN+rVV10 relaxed its atoms for up to about eight steps at Γ, and r²SCAN at one other k-point lined up the sheet and the film's middle by the potentials at their atoms. The insulator's edges are medians over 6 cells of the glass alone, which PET-MAD quenched and r²SCAN relaxed. They are from PBE0 with 1/ε∞ of exact exchange, in one snapshot of PET-MAD's zero-point and 300 K vibrations. The sheet is cut from the 2H crystal, as r²SCAN+rVV10 relaxes that. Its edges are the free sheet's in HSE06, each moved as spin–orbit coupling moves r²SCAN's. The code is our DFT code, but for the crystal, the spin–orbit shifts and the glass's ε∞, which are VASP's.", "check_against_measurements": {"summary": "This method failed its check, against 20 barriers for holes by photoemission on MoS₂ and WS₂ of one or more layers. A change of insulator was 1.31 eV off (root mean square), where 0.5 was allowed and predicting no change gives 1.28. The values were 1.0 eV off, and the worst, one each of TiO₂ and ZnO, 2.5 eV. Three changes of channel on silica were 0.95 eV off, against 0.57. Six conduction edges by internal photoemission were from 0.4 eV too low to 1.4 eV too high. These figures are from before hydrogen was tethered to the anions in the melt. The channel's gap, which the barrier for electrons subtracts, is unchecked, as are the density, the permittivity and the bonds.", "properties": {}}, "caveats": ["The barriers rest on the dipoles of the film's faces, which the potential and the assumed amount of hydrogen set, and the standard errors leave that out. The potential feels no long-range field, and nothing keeps a film unpolarised. So a stack's barriers are for the film's middle, between faces whose own can differ by 2 eV. An insulator that is grown on a sheet may meet it quite differently, and its screening of the sheet's gap isn't included.", "A stack has a gap if r²SCAN gives it over 0.3 eV at its one k-point. The others are averaged in, and the mean is unsound if they are the majority.", "By our own rule, a cell is partly crystallised if its cations' strongest Bragg peak is over half a perfect crystal's. Glassy ones have 0.15 to 0.4 of it, and some lie between.", "The hybrid's gaps of these glasses can miss those of real films by about 2 eV either way. Silica's is 9.9 eV against a measured 8.9 (Afanas'ev and Stesmans, 2000).", "The quick quench leaves defects in some films, such as molecules of water, or silicon with under four anions."], "against_photoemission": "This very pair wasn't compared. In the check's SiO₂ on monolayer MoS₂, the insulator's conduction edge over the channel's valence edge is 1.41 eV above one group's measured value. In the check's SiO₂ on multilayer MoS₂, the insulator's conduction edge over the channel's valence edge is 0.97 eV above one group's measured value. This design may miss by another amount.", "this_stack": {"electron_barrier_ev": 3.718, "hole_barrier_ev": 3.24, "r2scan_gap_at_one_k_point_ev": 2.126}, "mean_of_all_stacks": {"electron_barrier_ev": 3.12, "hole_barrier_ev": 3.838, "percent_with_a_gap": 87.5}, "partly_crystallised": false, "strongest_bragg_peak_of_the_cations": 0.217, "closest_pair_across_without_hydrogen": {"atoms": "S–O", "angstrom": 2.84}, "hydrogens_on_no_anion": 0, "oxygens_with_two_or_more_hydrogens": 0, "silicons_with_under_four_anions": 0, "quench_ps": 14.7, "structure_from_learned_potential": {"lattice_angstrom": [[11.0, 0.0, 0.0], [-5.5, 9.526, 0.0], [0.0, 0.0, 26.519]], "sites_fractional": [["Mo", 0.1847, 0.6842, 0.0655], ["S", 0.8523, 0.351, 0.0065], ["S", 0.8509, 0.3497, 0.1234], ["Mo", 0.3503, 0.0169, 0.0645], ["S", 0.0188, 0.6865, 0.0083], ["S", 0.0175, 0.6842, 0.1244], ["Mo", 0.1834, 0.1832, 0.0639], ["S", 0.8524, 0.8515, 0.0058], ["S", 0.8487, 0.8512, 0.1232], ["Mo", 0.3504, 0.5172, 0.0638], ["S", 0.0175, 0.1843, 0.0055], ["S", 0.0175, 0.1833, 0.1228], ["Mo", 0.5172, 0.8513, 0.0635], ["S", 0.1827, 0.5175, 0.006], ["S", 0.1849, 0.5164, 0.1234], ["Mo", 0.5175, 0.3502, 0.0637], ["S", 0.1835, 0.016, 0.0061], ["S", 0.1853, 0.0194, 0.1234], ["Mo", 0.6844, 0.6845, 0.0639], ["S", 0.3503, 0.3501, 0.0051], ["S", 0.3503, 0.3505, 0.1219], ["Mo", 0.8511, 0.0176, 0.0641], ["S", 0.5174, 0.684, 0.0049], ["S", 0.5172, 0.6856, 0.1217], ["Mo", 0.6843, 0.1836, 0.0643], ["S", 0.3488, 0.8501, 0.0058], ["S", 0.3525, 0.8519, 0.1232], ["Mo", 0.8517, 0.517, 0.065], ["S", 0.5171, 0.1826, 0.0056], ["S", 0.5174, 0.1846, 0.1227], ["Mo", 0.0176, 0.852, 0.0657], ["S", 0.686, 0.5176, 0.0054], ["S", 0.6843, 0.5173, 0.1222], ["Mo", 0.0177, 0.3499, 0.0647], ["S", 0.685, 0.018, 0.0052], ["S", 0.684, 0.0168, 0.1226], ["Si", 0.3055, 0.7016, 0.2823], ["Si", 0.4397, 0.0953, 0.7066], ["Si", 0.2078, 0.1493, 0.7397], ["O", 0.4028, 0.6682, 0.2448], ["O", 0.0119, 0.0941, 0.3773], ["Si", 0.5055, 0.5279, 0.7872], ["O", 0.2461, 0.1368, 0.5039], ["O", 0.4758, 0.3847, 0.8122], ["O", 0.1589, 0.896, 0.4599], ["Si", 0.4667, 0.9153, 0.3686], ["Si", 0.5325, 0.7059, 0.4922], ["O", 0.4224, 0.8901, 0.582], ["O", 0.4848, 0.3758, 0.481], ["O", 0.0114, 0.2642, 0.3033], ["Si", 0.686, 0.8589, 0.6484], ["Si", 0.2671, 0.8217, 0.5601], ["O", 0.2245, 0.627, 0.8495], ["O", 0.3225, 0.3573, 0.5566], ["O", 0.537, 0.5384, 0.209], ["O", 0.9458, 0.0013, 0.286], ["O", 0.6162, 0.9438, 0.3917], ["O", 0.1492, 0.0184, 0.7785], ["O", 0.4355, 0.6307, 0.5425], ["O", 0.148, 0.4656, 0.7659], ["Si", 0.3923, 0.7107, 0.8343], ["Si", 0.7577, 0.2213, 0.7414], ["O", 0.7291, 0.3809, 0.6246], ["O", 0.2367, 0.4603, 0.3768], ["Si", 0.8794, 0.5133, 0.8738], ["O", 0.6693, 0.6417, 0.7831], ["Be", 0.8473, 0.4561, 0.5049], ["O", 0.3333, 0.9485, 0.733], ["O", 0.8968, 0.4148, 0.2791], ["O", 0.9317, 0.7958, 0.8145], ["Si", 0.9624, 0.5379, 0.404], ["O", 0.9822, 0.497, 0.5334], ["Si", 0.3851, 0.3468, 0.3268], ["O", 0.084, 0.1371, 0.7024], ["Si", 0.2251, 0.7968, 0.4508], ["Si", 0.2905, 0.7887, 0.7415], ["O", 0.6695, 0.7721, 0.2618], ["O", 0.5917, 0.1594, 0.7342], ["O", 0.9911, 0.4254, 0.3722], ["Be", 0.1159, 0.4146, 0.4093], ["O", 0.0064, 0.637, 0.9038], ["O", 0.1566, 0.4541, 0.5648], ["O", 0.5699, 0.4966, 0.6553], ["Be", 0.1648, 0.6406, 0.6524], ["Si", 0.3222, 0.4947, 0.5728], ["O", 0.6469, 0.1365, 0.5737], ["O", 0.8349, 0.931, 0.6782], ["O", 0.7676, 0.5555, 0.857], ["O", 0.9597, 0.4741, 0.8248], ["O", 0.4135, 0.5017, 0.7318], ["Si", 0.0504, 0.1447, 0.3206], ["O", 0.7018, 0.8043, 0.596], ["O", 0.7428, 0.5934, 0.5731], ["O", 0.9035, 0.2313, 0.5353], ["Be", 0.5213, 0.1998, 0.3549], ["Be", 0.8432, 0.8591, 0.4811], ["Si", 0.6738, 0.9848, 0.4491], ["O", 0.2593, 0.8065, 0.2557], ["O", 0.6944, 0.1361, 0.4661], ["O", 0.8863, 0.8217, 0.4249], ["Be", 0.7496, 0.1892, 0.5257], ["O", 0.792, 0.7583, 0.3373], ["O", 0.1366, 0.7023, 0.7706], ["Si", 0.1208, 0.5674, 0.8], ["O", 0.7781, 0.2132, 0.802], ["O", 0.6294, 0.9691, 0.6476], ["O", 0.5625, 0.8666, 0.4876], ["O", 0.6742, 0.5588, 0.4125], ["O", 0.9887, 0.2602, 0.868], ["Si", 0.915, 0.0562, 0.7171], ["O", 0.1614, 0.5558, 0.2921], ["O", 0.821, 0.9854, 0.4532], ["Be", 0.0747, 0.1876, 0.8729], ["O", 0.0164, 0.4943, 0.644], ["O", 0.3495, 0.5225, 0.6341], ["O", 0.9089, 0.6223, 0.3702], ["Si", 0.831, 0.8313, 0.2822], ["O", 0.4135, 0.3887, 0.3892], ["Be", 0.623, 0.2676, 0.5662], ["Si", 0.8122, 0.6892, 0.3873], ["O", 0.8421, 0.1529, 0.7154], ["O", 0.3538, 0.1816, 0.7135], ["Si", 0.8648, 0.4583, 0.6659], ["O", 0.4049, 0.7877, 0.781], ["O", 0.903, 0.0008, 0.7745], ["O", 0.2232, 0.2276, 0.3122], ["O", 0.8054, 0.3485, 0.8902], ["Si", 0.4778, 0.5659, 0.673], ["O", 0.2298, 0.279, 0.7774], ["Si", 0.8788, 0.2969, 0.8476], ["O", 0.9739, 0.9195, 0.5165], ["Be", 0.0676, 0.5364, 0.5835], ["O", 0.1743, 0.6912, 0.5979], ["O", 0.8975, 0.763, 0.2445], ["O", 0.458, 0.6158, 0.4435], ["O", 0.7212, 0.7688, 0.8725], ["O", 0.7098, 0.3254, 0.5157], ["O", 0.2756, 0.7078, 0.6907], ["O", 0.4548, 0.5042, 0.3012], ["O", 0.1126, 0.6477, 0.4265], ["O", 0.8349, 0.3807, 0.7198], ["O", 0.4851, 0.8114, 0.8793], ["O", 0.243, 0.2818, 0.8765], ["Be", 0.2481, 0.4177, 0.754], ["O", 0.2647, 0.7583, 0.5051], ["Si", 0.5431, 0.0188, 0.6124], ["Si", 0.3847, 0.2721, 0.5267], ["O", 0.4284, 0.587, 0.8236], ["O", 0.491, 0.0549, 0.3418], ["Si", 0.5443, 0.4033, 0.4244], ["O", 0.0203, 0.034, 0.8637], ["O", 0.8454, 0.5966, 0.6686], ["O", 0.8481, 0.4439, 0.4462], ["O", 0.4667, 0.0803, 0.6486], ["O", 0.0946, 0.3903, 0.4649], ["Si", 0.1357, 0.9691, 0.5104], ["O", 0.4009, 0.7794, 0.3313], ["Si", 0.0315, 0.3761, 0.5189], ["Si", 0.7733, 0.693, 0.8316], ["O", 0.3589, 0.875, 0.4153], ["O", 0.6928, 0.7313, 0.5022], ["Si", 0.0242, 0.4152, 0.3104], ["Be", 0.6917, 0.2778, 0.4547], ["Be", 0.7275, 0.7189, 0.5583], ["O", 0.4856, 0.2835, 0.3182], ["O", 0.197, 0.9193, 0.5581], ["Si", 0.0029, 0.9648, 0.8097], ["Si", 0.5197, 0.6231, 0.2566], ["O", 0.5843, 0.2806, 0.411], ["Be", 0.3232, 0.3064, 0.8268], ["Be", 0.9158, 0.9781, 0.411], ["O", 0.5727, 0.7292, 0.6839], ["Si", 0.7138, 0.5275, 0.6273], ["O", 0.4756, 0.2421, 0.5653], ["Be", 0.3671, 0.5075, 0.4054], ["H", 0.32, 0.9043, 0.2638], ["H", 0.9912, 0.7809, 0.2507], ["H", 0.5384, 0.455, 0.2188], ["H", 0.8102, 0.327, 0.2774], ["H", 0.7956, 0.8348, 0.8943], ["H", 0.0975, 0.6432, 0.9027], ["H", 0.5724, 0.8113, 0.8847], ["H", 0.2924, 0.3112, 0.9081]]}, "structure_after_r2scan": {"lattice_angstrom": [[11.0, 0.0, 0.0], [-5.5, 9.526, 0.0], [0.0, 0.0, 26.519]], "sites_fractional": [["Mo", 0.236, 0.7399, 0.0638], ["S", 0.9028, 0.4072, 0.0046], ["S", 0.9025, 0.4057, 0.1219], ["Mo", 0.402, 0.0727, 0.0628], ["S", 0.0707, 0.7421, 0.0059], ["S", 0.0686, 0.7399, 0.1228], ["Mo", 0.2343, 0.2382, 0.0615], ["S", 0.9021, 0.9055, 0.0039], ["S", 0.9003, 0.9062, 0.1218], ["Mo", 0.4016, 0.5726, 0.062], ["S", 0.0674, 0.239, 0.003], ["S", 0.0687, 0.2386, 0.121], ["Mo", 0.5687, 0.9062, 0.0624], ["S", 0.2346, 0.5741, 0.0038], ["S", 0.2359, 0.5717, 0.1219], ["Mo", 0.5686, 0.4059, 0.0619], ["S", 0.2345, 0.0705, 0.0036], ["S", 0.2359, 0.0744, 0.1217], ["Mo", 0.7349, 0.7389, 0.0626], ["S", 0.4016, 0.4058, 0.0026], ["S", 0.3994, 0.4035, 0.1197], ["Mo", 0.9012, 0.0724, 0.0623], ["S", 0.5691, 0.7397, 0.0035], ["S", 0.5679, 0.739, 0.1211], ["Mo", 0.7355, 0.2396, 0.0626], ["S", 0.4011, 0.9055, 0.0041], ["S", 0.4034, 0.9072, 0.1221], ["Mo", 0.9027, 0.5733, 0.0633], ["S", 0.5686, 0.2385, 0.0035], ["S", 0.5689, 0.2404, 0.1214], ["Mo", 0.0685, 0.9068, 0.0636], ["S", 0.7371, 0.5731, 0.0035], ["S", 0.7347, 0.5721, 0.1213], ["Mo", 0.069, 0.4062, 0.0627], ["S", 0.7349, 0.073, 0.0034], ["S", 0.7353, 0.0727, 0.1214], ["Si", 0.2882, 0.6859, 0.2817], ["Si", 0.4339, 0.0853, 0.7077], ["Si", 0.1982, 0.1368, 0.7397], ["O", 0.3858, 0.6522, 0.2447], ["O", 0.0021, 0.0776, 0.3784], ["Si", 0.4966, 0.5117, 0.7872], ["O", 0.2161, 0.1224, 0.5023], ["O", 0.4673, 0.3675, 0.8111], ["O", 0.1455, 0.8839, 0.4601], ["Si", 0.4519, 0.9005, 0.3685], ["Si", 0.5174, 0.6909, 0.493], ["O", 0.4046, 0.8727, 0.584], ["O", 0.4626, 0.3582, 0.4797], ["O", 0.9956, 0.2495, 0.3057], ["Si", 0.6754, 0.8452, 0.6483], ["Si", 0.2512, 0.8095, 0.5606], ["O", 0.2179, 0.6129, 0.8508], ["O", 0.3058, 0.3439, 0.5566], ["O", 0.5429, 0.5469, 0.2086], ["O", 0.9322, 0.99, 0.287], ["O", 0.5998, 0.9235, 0.3917], ["O", 0.1408, 0.006, 0.7784], ["O", 0.4196, 0.6178, 0.5435], ["O", 0.1383, 0.4525, 0.7672], ["Si", 0.3851, 0.6936, 0.8354], ["Si", 0.7527, 0.2143, 0.7435], ["O", 0.7223, 0.3689, 0.6321], ["O", 0.2222, 0.4494, 0.3782], ["Si", 0.868, 0.4982, 0.8756], ["O", 0.6599, 0.6273, 0.783], ["Be", 0.8279, 0.442, 0.5061], ["O", 0.3327, 0.9389, 0.7355], ["O", 0.8789, 0.3978, 0.2808], ["O", 0.9237, 0.7815, 0.8131], ["Si", 0.9474, 0.5247, 0.4045], ["O", 0.9616, 0.4805, 0.5361], ["Si", 0.3728, 0.3343, 0.3256], ["O", 0.0744, 0.1248, 0.7026], ["Si", 0.2111, 0.7841, 0.4511], ["Si", 0.2847, 0.7772, 0.7431], ["O", 0.6518, 0.7687, 0.2658], ["O", 0.5876, 0.155, 0.7343], ["O", 0.9762, 0.4117, 0.3735], ["Be", 0.1025, 0.4046, 0.4111], ["O", 0.9883, 0.6238, 0.9071], ["O", 0.1413, 0.4428, 0.5667], ["O", 0.562, 0.4862, 0.6566], ["Be", 0.1547, 0.6333, 0.6535], ["Si", 0.307, 0.4817, 0.5738], ["O", 0.6255, 0.1175, 0.5708], ["O", 0.8234, 0.92, 0.6784], ["O", 0.7576, 0.5394, 0.8559], ["O", 0.9532, 0.4624, 0.8274], ["O", 0.4037, 0.4889, 0.7321], ["Si", 0.0376, 0.1316, 0.3218], ["O", 0.6894, 0.7834, 0.5972], ["O", 0.7336, 0.5745, 0.5746], ["O", 0.8887, 0.2169, 0.5363], ["Be", 0.5076, 0.1866, 0.3546], ["Be", 0.8252, 0.8387, 0.4812], ["Si", 0.6598, 0.9682, 0.4486], ["O", 0.2383, 0.786, 0.2537], ["O", 0.6833, 0.1218, 0.4647], ["O", 0.8727, 0.8039, 0.4257], ["Be", 0.736, 0.1724, 0.5246], ["O", 0.7787, 0.7466, 0.338], ["O", 0.1307, 0.6914, 0.7724], ["Si", 0.1134, 0.5554, 0.8017], ["O", 0.7698, 0.2005, 0.8039], ["O", 0.6208, 0.9571, 0.6455], ["O", 0.5501, 0.8528, 0.4884], ["O", 0.6585, 0.5444, 0.4127], ["O", 0.9813, 0.2461, 0.8691], ["Si", 0.9054, 0.0455, 0.7171], ["O", 0.1444, 0.5407, 0.293], ["O", 0.8059, 0.9666, 0.4531], ["Be", 0.0662, 0.172, 0.8741], ["O", 0.0079, 0.4863, 0.6473], ["O", 0.338, 0.5077, 0.6349], ["O", 0.8924, 0.6056, 0.3695], ["Si", 0.8142, 0.8215, 0.2832], ["O", 0.3998, 0.3763, 0.388], ["Be", 0.5857, 0.2318, 0.5568], ["Si", 0.7972, 0.6737, 0.3872], ["O", 0.8345, 0.1444, 0.7162], ["O", 0.3448, 0.1686, 0.714], ["Si", 0.8584, 0.452, 0.6712], ["O", 0.3972, 0.7708, 0.782], ["O", 0.8938, 0.9874, 0.7742], ["O", 0.21, 0.2166, 0.312], ["O", 0.7965, 0.3339, 0.8919], ["Si", 0.4681, 0.5542, 0.6735], ["O", 0.2204, 0.2661, 0.7776], ["Si", 0.8712, 0.2834, 0.8495], ["O", 0.9533, 0.8943, 0.5178], ["Be", 0.0499, 0.5242, 0.586], ["O", 0.1553, 0.6809, 0.5987], ["O", 0.8723, 0.7497, 0.2436], ["O", 0.4429, 0.6011, 0.4444], ["O", 0.7185, 0.7578, 0.8722], ["O", 0.689, 0.3079, 0.5136], ["O", 0.2672, 0.6988, 0.6913], ["O", 0.4431, 0.4909, 0.2998], ["O", 0.097, 0.6358, 0.4269], ["O", 0.8347, 0.3775, 0.7256], ["O", 0.4807, 0.7936, 0.88], ["O", 0.2346, 0.2616, 0.8766], ["Be", 0.2387, 0.4053, 0.7548], ["O", 0.2494, 0.7454, 0.5057], ["Si", 0.529, 0.0037, 0.6123], ["Si", 0.3584, 0.2543, 0.5243], ["O", 0.4176, 0.5674, 0.8242], ["O", 0.4811, 0.0429, 0.3428], ["Si", 0.5282, 0.3889, 0.4238], ["O", 0.0081, 0.0178, 0.8634], ["O", 0.8392, 0.5912, 0.6716], ["O", 0.8341, 0.432, 0.4472], ["O", 0.4578, 0.0683, 0.6494], ["O", 0.0801, 0.3809, 0.4668], ["Si", 0.1167, 0.9532, 0.5103], ["O", 0.3834, 0.7666, 0.3305], ["Si", 0.0161, 0.364, 0.5208], ["Si", 0.7658, 0.6787, 0.831], ["O", 0.3453, 0.8615, 0.4158], ["O", 0.676, 0.7121, 0.5034], ["Si", 0.0078, 0.4004, 0.3117], ["Be", 0.6791, 0.2641, 0.4528], ["Be", 0.7161, 0.6992, 0.559], ["O", 0.4721, 0.2693, 0.3177], ["O", 0.1857, 0.9112, 0.5577], ["Si", 0.9936, 0.9509, 0.8091], ["Si", 0.5086, 0.6159, 0.2571], ["O", 0.5699, 0.2672, 0.4106], ["Be", 0.3153, 0.29, 0.8267], ["Be", 0.9042, 0.9613, 0.4117], ["O", 0.5604, 0.7181, 0.6845], ["Si", 0.7072, 0.514, 0.63], ["O", 0.4436, 0.2115, 0.5613], ["Be", 0.3531, 0.4942, 0.4056], ["H", 0.304, 0.8851, 0.2563], ["H", 0.9662, 0.7659, 0.2473], ["H", 0.5496, 0.4648, 0.2156], ["H", 0.7938, 0.309, 0.278], ["H", 0.7978, 0.8369, 0.8884], ["H", 0.0792, 0.6313, 0.9106], ["H", 0.5666, 0.791, 0.8859], ["H", 0.2844, 0.302, 0.9075]]}, "definitions": "The barrier for holes is the channel's valence edge less the insulator's, and that for electrons is the insulator's conduction edge less the channel's. By our own rule, the glass's valence edge passes over one filled level for every 20 anions, which in oxides usually puts it 0.2 to 0.7 eV under the highest, and with nitrogen can put it further. Its conduction edge passes over up to as many empty levels that are spread over fewer than ten atoms.", "run_times": ["r²SCAN and HSE06 on the channel in our DFT code, 2 runs (3 to 12 atoms): 8 to 30 s each on 16 vCPUs (AMD EPYC, Intel Xeon).", "melt, quench and vibrations of the glass with PET-MAD, 6 runs (124 atoms): 3,229 to 3,577 s each on 4 vCPUs (AMD EPYC).", "r²SCAN relaxation of the glass in our DFT code, 6 runs (124 atoms): 152 to 653 s each on 16 vCPUs (AMD EPYC).", "levels of the glass in our DFT code, once with HSE06 and twice with dielectric-dependent PBE0, 6 runs (124 atoms): 196 to 462 s each on 16 vCPUs (AMD EPYC, Intel Xeon).", "melt and quench of the film with PET-MAD, 16 runs (147 atoms): 2,085 to 3,299 s each on 4 vCPUs (AMD EPYC).", "relaxation of the sheet on the film with PET-MAD and D3, 16 runs (183 atoms): 360 to 866 s each on 4 vCPUs (AMD EPYC).", "r²SCAN+rVV10 relaxation of the stack in our DFT code, 16 runs (183 atoms): 58 to 315 s each on 16 vCPUs (AMD EPYC, Intel Xeon)."]}